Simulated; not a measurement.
{"formula": "Mg3ZnO4", "space_group": "Pm-3m", "property": "effective masses", "method": {"name": "r²SCAN without spin–orbit coupling or phonons, as the bare bands' conductivity masses, averaged over each edge's carriers at 300 K", "program": "The DFT code and BoltzTraP2 26.3.1", "known_error": "In our tests against HSE06 with spin–orbit coupling, r²SCAN's mean masses were 8% off for the electrons of 12 semiconductors and 13% off for the holes of nine, which were mostly too light."}, "notes": ["The distance to the next band is the least at one k-point, among the states within 0.1 eV of the edge.", "The remaining notes are on the crystal's structure and ground state.", "The gap in r²SCAN is typically 20 to 30% too narrow, by our tests."], "values": {"electron_mass_mₑ": 0.31, "electron_density_of_states_mass_mₑ": 0.3, "effective_density_of_conduction_states_at_300_K_per_cm3": 4.2e+18, "conduction_bottom_at": "Γ", "distance_to_the_next_conduction_band_eV": 3.91, "hole_mass_mₑ": 0.92, "hole_density_of_states_mass_mₑ": 6.5, "effective_density_of_valence_states_at_300_K_per_cm3": 4.2e+20, "valence_top_at": "M", "distance_to_the_next_valence_band_eV": 0.0}, "structure": {"cell": {"a": 4.223}, "sites": [["Mg", "3c", 0, 0.5, 0.5], ["Zn", "1a", 0, 0, 0], ["O", "1b", 0.5, 0.5, 0.5], ["O", "3d", 0.5, 0, 0]], "relaxed_in": "r²SCAN", "starting_structure": "a calculated one from the Materials Project"}, "ground_state": {"method": "r²SCAN", "program": "dft", "energy_above_hull_meV_per_atom": 22, "magnetic_order": "none"}, "run_times": {"this_property": ["r²SCAN single point with band energies, 7 runs (8 atoms, 128 k-points): from 3 s (bands at 1 k-point) to 11 s (bands at 320 k-points) on 4 vCPUs (AMD EPYC), summing to 43 s.", "BoltzTraP2, band interpolation and Boltzmann transport (8 atoms, 3 bands, 391 irreducible k-points): 23 s on 4 vCPUs (AMD EPYC).", "Together these used 4.4 vCPU-minutes."]}}